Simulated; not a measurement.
{"material": "amorphous Ge₃₇Si₁₈Se₄₅", "nominal_atomic_percent": {"Ge": 37.0, "Se": 45.0, "Si": 18.0}, "how_its_cells_were_made": "A learned potential (a NEP) cooled 6 melts of about 100 atoms (starting temperature 1200 K) at 0.7 K/ps, under 0.3 GPa, and another, PET-MAD, annealed them. VASP, in r²SCAN+rVV10 without spin, then relaxed each glass's atoms and volume at 0 K. The melts were cooled under a load, which was chosen to bring six trial glasses near their measured densities. So fast a quench leaves more disorder than a real glass has, and the composition may really crystallise or unmix.", "cell": "Number 5 of 6. One cell's values scatter about the glass's.", "atoms_in_the_cell": {"Ge": 37, "Se": 45, "Si": 18}, "structure": {"method": "A learned potential's quench, last relaxed in r²SCAN+rVV10 by our DFT code.", "cubic_cell_side_angstrom": 13.816, "positions_angstrom": {"Ge": [[3.43, 9.9, 10.82], [0.34, 3.12, 7.09], [6.17, 6.62, 1.95], [4.61, 9.79, 6.8], [11.91, 9.54, 12.35], [13.21, 13.25, 12.47], [4.76, 7.95, 0.31], [0.35, 0.53, 2.14], [5.43, 8.8, 11.91], [7.87, 12.11, 10.74], [13.5, 7.51, 7.2], [1.59, 7.95, 5.56], [12.81, 11.23, 5.83], [11.18, 2.14, 9.75], [11.86, 13.58, 9.37], [13.05, 3.73, 9.25], [10.37, 12.04, 10.57], [11.55, 13.01, 7.0], [2.93, 11.46, 7.35], [2.25, 4.66, 6.47], [4.12, 2.98, 6.13], [3.38, 12.21, 9.72], [11.32, 1.02, 5.39], [1.95, 5.84, 4.07], [12.8, 6.3, 9.54], [13.78, 10.95, 2.13], [8.83, 6.77, 1.97], [3.45, 4.8, 8.78], [1.31, 10.47, 5.79], [7.49, 10.2, 12.32], [6.09, 13.69, 7.42], [5.37, 2.12, 8.08], [2.4, 8.2, 9.3], [2.77, 1.04, 5.53], [11.32, 3.4, 1.72], [4.22, 13.02, 6.06], [5.94, 11.96, 9.16]], "Se": [[5.84, 0.79, 1.47], [11.02, 12.35, 12.9], [4.63, 6.08, 3.91], [9.0, 1.46, 5.13], [13.73, 8.63, 1.57], [13.74, 2.52, 0.7], [0.81, 0.74, 6.84], [12.0, 6.84, 12.39], [4.12, 12.81, 12.55], [8.92, 4.54, 3.22], [3.48, 2.35, 9.51], [7.21, 5.27, 7.89], [10.78, 2.41, 12.1], [6.57, 9.84, 8.11], [7.52, 0.27, 12.06], [6.92, 11.17, 0.63], [5.74, 4.45, 0.94], [5.19, 6.78, 10.67], [1.69, 11.7, 3.68], [7.26, 3.81, 11.13], [8.7, 7.54, 5.34], [9.03, 7.18, 10.2], [10.09, 10.31, 3.26], [9.4, 11.94, 7.06], [0.45, 9.36, 8.66], [3.45, 9.84, 1.39], [11.62, 9.23, 6.63], [7.35, 12.44, 3.97], [1.32, 9.84, 12.16], [10.49, 1.01, 1.76], [4.94, 9.68, 4.41], [10.63, 4.61, 6.65], [11.08, 9.85, 10.04], [12.95, 3.76, 3.64], [3.53, 7.62, 7.14], [11.84, 6.85, 3.85], [8.67, 5.52, 13.63], [2.72, 6.66, 0.07], [2.69, 3.19, 2.26], [9.42, 9.12, 13.38], [0.58, 2.87, 11.09], [9.05, 1.7, 8.69], [5.76, 2.63, 4.37], [1.53, 6.08, 10.11], [0.12, 12.73, 10.25]], "Si": [[4.72, 3.97, 2.9], [11.98, 11.58, 3.55], [9.76, 7.03, 12.37], [11.96, 0.14, 3.22], [2.49, 1.06, 3.16], [5.14, 11.99, 4.16], [12.22, 3.21, 5.7], [10.6, 8.59, 4.65], [7.2, 5.84, 10.11], [0.76, 12.54, 0.54], [8.0, 13.41, 5.95], [7.33, 3.21, 8.93], [6.16, 13.15, 13.6], [12.94, 1.83, 12.49], [4.14, 13.31, 2.4], [10.03, 5.73, 4.78], [1.76, 8.69, 0.25], [3.1, 12.13, 0.64]]}}, "density": {"method": "The volume that VASP's r²SCAN+rVV10 gave after the learned potential's quench.", "known_error": "It was about 4% under the measured density in 32 chalcogenide glasses and films.", "g_per_cm3": 4.25}, "thermal_conductivity": {"method": "Calculated by the harmonic theory of Allen and Feldman, in r²SCAN+rVV10 without spin, by our plane-wave PAW DFT code. That relaxed the cell's atoms again at its volume, to 0.003 eV/Å, and found its force constants by perturbation theory, at 300 eV and Γ. They were interpolated to 4×4×4 wavevectors, with the long-ranged forces of the Born charges. A mode's diffusivity sums its couplings to the others by the heat flux, and we gave that sum's delta function a Gaussian's standard deviation of 0.5 meV, which is four spacings of the lower half of the modes. The modes have Bose–Einstein statistics, and the structure is frozen at every temperature. Anharmonicity, the long free paths of sound waves, any electrons' heat and a film's interfaces are left out.", "known_error": "It usually reads low, and it failed its check on changes. For about 35 chalcogenide glasses and films at room temperature, it gave a median of about 0.75 of the measured value, and 0.6 to 1.15 for eight in ten. Most bulk selenides read about 0.7, as did Ge₂Sb₂Te₅, the best-measured film, while one laboratory's films and two Te-rich glasses mostly read high. It followed the changes among bulk Ge–Ga–Se glasses, but among like tellurides it did worse than assuming none. Other temperatures are unchecked, and many such glasses soften or crystallise below 600 K.", "at_300_k_w_per_m_k": 0.203, "along_x_y_and_z_at_300_k_w_per_m_k": [0.194, 0.205, 0.209], "by_temperature_w_per_m_k": {"100 K": 0.174, "150 K": 0.19, "200 K": 0.197, "250 K": 0.2, "300 K": 0.203, "400 K": 0.205, "500 K": 0.206, "600 K": 0.207}}, "dielectric_response": {"method": "Perturbation theory in r²SCAN+rVV10 by our DFT code, on one shifted k-point, with the ions' part from the harmonic modes at Γ. One soft mode can dominate that part in a cell.", "known_error": "These weren't checked against measurements, and defect levels in a quenched cell's gap can inflate them. In 99 chalcogenide cells the electronic constant was a median 6% above that of a method in VASP, and the static one 9%. In this cell, the program warned that the k-points may be too few for this response.", "electronic_dielectric_constant": 10.1, "static_dielectric_constant": 14.6, "mean_born_charges_e": {"Ge": 1.09, "Se": -1.64, "Si": 1.86}}, "run_times": ["r²SCAN+rVV10 relaxation, perturbation theory with a field and Allen–Feldman sums in our DFT code (100 atoms): 882 s on 16 vCPUs (AMD EPYC)."]}